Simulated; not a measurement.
{"formula": "ScMn2", "space_group": "P6_3/mmc", "property": "relaxed structure and ground state", "method": {"name": "rev-vdW-DF2", "program": "VASP 6.6.1", "in_general": "The crystal is relaxed with density functional theory in VASP, a plane-wave PAW code, using rev-vdW-DF2, a nonlocal van der Waals functional, with spin. DFT starts from a learned potential's guess (PET-MAD or PET-OMat) where that lies near the starting structure, and from the starting structure too where the guess goes far. A few collinear magnetic orders are tried wherever a moment survives, and the relaxation keeps the starting symmetry unless such an order lowers it. All this is at 0 K, for perfectly ordered crystals, without zero-point energy, spin–orbit coupling or a Hubbard U. VASP gives the energies, forces and stresses, and our own optimiser moves the atoms and the cell, with the stress corrected for the finite cutoff.", "caveats": ["This functional's exchange is a GGA's, which makes a magnetic insulator's gap far too narrow, or closes it. In our test rev-vdW-DF2 gave NiCl₂ 1.0 eV, where HSE06 gave 4.2."]}, "notes": ["This functional's exchange is a GGA's, which makes a magnetic insulator's gap far too narrow, or closes it. In our test rev-vdW-DF2 gave NiCl₂ 1.0 eV, where HSE06 gave 4.2."], "structure": {"cell": {"a": 4.839, "c": 8.071}, "sites": [["Sc", "4f", "1/3", "2/3", 0.0636], ["Mn", "2a", 0, 0, 0], ["Mn", "6h", 0.8289, 0.6578, 0.25]], "relaxed_in": "rev-vdW-DF2", "starting_structure": "a calculated one from the Materials Project", "before_relaxation": {"space_group": "P6_3/mmc", "cell": {"a": 5.342, "c": 8.235}, "sites": [["Sc", "4f", "1/3", "2/3", 0.0659], ["Mn", "2a", 0, 0, 0], ["Mn", "6h", 0.829, 0.658, 0.25]]}}, "values": {"volume_Å3_per_atom": 13.64, "density_g_per_cm3": 6.28, "formation_energy_eV_per_atom": -0.199, "band_gap_eV": 0.0, "magnetic_order": "antiferromagnetic", "net_spin_moment_μB_per_formula_unit": 0.0, "largest_atomic_spin_moment_μB": 1.3}, "notes_on_the_results": {"notes": ["Relaxed ScMn₂: space group P6_3/mmc, 12 atoms in the primitive cell, 13.64 Å³ per atom, 6.28 g/cm³", "Neighbours: Sc has 12 Mn (3 at 2.84, 6 at 2.85 and 3 at 2.87 Å) and 4 Sc (3 at 2.98 and 1 at 3.01 Å). Mn1 has 6 Mn at 2.48 Å and 6 Sc at 2.84 Å [icosahedron]. Mn2 has 6 Mn (2 at 2.36 and 4 at 2.48 Å) and 6 Sc (4 at 2.85 and 2 at 2.87 Å) [icosahedron].", "DFT ends in this structure both from the starting structure and from a learned potential's guess.", "Formation energy: −0.199 eV per atom, from hcp Sc (space group P6_3/mmc) and antiferromagnetic γ-Mn (space group I4/mmm, not its usual form).", "Magnetism: antiferromagnetic, with no net moment. Spins are opposed in all of the Mn1–Mn1 pairs at 4.04 Å and in 2/3 at 4.84 Å. The spins form alternating (102) layers, 2.9 Å apart. The moments within atomic spheres, whose radii are about 0.4 of each atom's shortest bond and so grow with it, are Mn1 ±1.30 μB.", "This is the lowest state found from 37 collinear starts (one more did not converge). On the structure relaxed from parallel spins, rougher runs with fewer k-points give the states these energies in meV per magnetic atom, by the share of pairs that are opposed: all of Mn1–Mn1 at 3.99 Å and none at 4.85 Å, −8.2; half of Mn1–Mn2 at 2.46 Å, all of Mn1–Mn1 at 3.99 Å, 2/5 of Mn2–Mn2 at 4.85 Å and 2/3 of Mn1–Mn1 at 4.85 Å, −7.2; no moments, 0. The order that ends lowest has all of Mn1–Mn1 at 3.99 Å and 2/3 at 4.85 Å opposed. With each relaxed and with the full k-points, this state lies 17.6 meV per magnetic atom below the state without moments. The order that is lowest in the list ends 9.2 meV per magnetic atom above this one. The list leaves out further states, from +3.2 up. The atoms that count as magnetic here are 1/4 of the Mn.", "Band gap (rev-vdW-DF2): none, so it is a metal. The density of states at the Fermi level, averaged over about 0.1 eV, is 1.06 per eV per atom."]}, "run_times": {"this_calculation": ["VASP, rev-vdW-DF2 single point, 40 runs (12 atoms): from 2.0 min (196 k-points, light settings) to 55 min (320 k-points, spin-polarised) on 16 vCPUs, summing to 5.7 h.", "VASP, rev-vdW-DF2 single point, 7 runs (24 atoms, light settings): from 16 min (96 k-points) to 3.9 h (96 k-points, spin-polarised) on 32 vCPUs, summing to 13 h.", "The learned potential PET-OMat, finite-difference Hessian to precondition DFT's relaxation, 13 runs: from 9 s (12 atoms) to 14 s (24 atoms) on 4 vCPUs, summing to 2.5 min.", "VASP, rev-vdW-DF2 relaxation, 7 runs (12 atoms): from 4.0 min (75 k-points, 3 steps) to 30 min (144 k-points, spin-polarised, 7 steps) on 16 vCPUs, summing to 2.0 h.", "VASP, rev-vdW-DF2 relaxation, 5 runs (24 atoms, spin-polarised): from 55 min (60 k-points, 3 steps) to 3.6 h (54 k-points, 14 steps) on 32 vCPUs (AMD EPYC), summing to 9.4 h.", "VASP, rev-vdW-DF2 relaxation, unfinished (24 atoms, 54 k-points, spin-polarised): 10 h on 32 vCPUs (Intel Xeon).", "VASP, rev-vdW-DF2 single point with band energies (24 atoms, 160 k-points, bands at 87 k-points, spin-polarised): 66 min on 32 vCPUs (Intel Xeon).", "Together these used 1197 vCPU-hours."]}}